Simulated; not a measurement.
{"formula": "CsRb2VSe4", "space_group": "I-42m", "property": "orbital make-up of the electronic states", "method": {"name": "r²SCAN+rVV10, with Löwdin's projections of the states", "program": "our DFT code", "known_error": "In our tests on 61 crystals, our DFT code and VASP agreed within 0.05 eV on a centre and 1 point on a share nine times in ten, but another choice of orbitals often changes a share by 10 to 60% of itself, and typically moves a centre by 0.1 eV, or by 0.3 for an early metal's d and 0.7 for a metal's p."}, "notes": ["Our DFT code projects the states on free atoms' orbitals, made orthogonal by Löwdin's method, and our own script averages over energy, so counts and shares are approximate.", "A shell's centre is the mean energy of the middle 80% of its filled states, over all its element's atoms, and its marks are the means around their 10% and 90% points. Its count includes its share of the bonds, so a formally empty shell has one too.", "Energies are from the valence-band top, and states are counted down to −17 eV. A shell may have gaps between its marks, so its centre is a mean and needn't be a level. Weight in a distant band can pull a mark far out, and the centre too.", "The shares of the highest filled and the lowest empty state are means over any states that are degenerate with them. Those within 0.3 eV can differ, since a flatter band nearby can outweigh that state.", "The rest of the states lies in shells that aren't named, such as most elements' outer s, or in no orbital, as between the atoms. Most metals' empty p shells aren't projected on, so their neighbours' counts and shares take in part of that weight.", "The empty d shell of Cs isn't projected on, so the other atoms' shares take in part of that weight.", "These states are calculated without spin–orbit coupling, which would split Cs 5p, Rb 4p and Se 4p.", "The remaining notes are on the crystal's structure and ground state.", "The gap in r²SCAN+rVV10 is typically 20 to 30% too narrow, by our tests."], "structure": {"cell": {"a": 8.146, "c": 8.502}, "sites": [["Cs", "2a", 0, 0, 0], ["Rb", "4c", 0, 0.5, 0], ["V", "2b", 0, 0, 0.5], ["Se", "8i", 0.1621, 0.1621, 0.3446]], "relaxed_in": "r²SCAN+rVV10", "starting_structure": "a calculated one from the Open Quantum Materials Database"}, "values": {"filled_shells": {"Cs 5p": {"electrons_per_atom": 6.0, "centre_eV": -7.95, "lower_mark_eV": -8.0, "upper_mark_eV": -7.8}, "Rb 4p": {"electrons_per_atom": 6.0, "centre_eV": -10.54, "lower_mark_eV": -10.9, "upper_mark_eV": -10.3}, "V 3d": {"electrons_per_atom": 3.7, "centre_eV": -1.82, "lower_mark_eV": -3.7, "upper_mark_eV": -1.4}, "Se 4p": {"electrons_per_atom": 4.8, "centre_eV": -1.36, "lower_mark_eV": -2.3, "upper_mark_eV": -0.3}}, "shares_within_0.3_eV_of_the_valence_band_top_percent": {"Se 4p": 96, "V 3d": 1, "the rest": 3}, "shares_within_0.3_eV_of_the_conduction_band_bottom_percent": {"V 3d": 69, "Se 4p": 19, "the rest": 12}, "shares_of_the_highest_filled_state_percent": {"Se 4p": 99, "the rest": 1}, "shares_of_the_lowest_empty_state_percent": {"V 3d": 72, "Se 4p": 11, "the rest": 17}}, "ground_state": {"method": "r²SCAN+rVV10", "program": "our DFT code", "energy_above_hull_meV_per_atom": 72, "magnetic_order": "none"}, "notes_on_the_results": {"notes": ["The highest energy at which Cs 5p holds most of the states is −7.75 eV, and the next band begins 5.05 eV above that. The highest energy at which Rb 4p holds most of the states is −10.20 eV, and the next band begins 2.10 eV above that."]}, "run_times": {"this_property": ["Our DFT code, r²SCAN+rVV10 single point with density of states (8 atoms, 5×5×5 k-mesh, 10×10×10 k-mesh for the density of states): 25 s on 16 vCPUs (Intel Xeon)."]}}